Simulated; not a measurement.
{"formula": "Hf2IrCu", "space_group": "P4/mmm", "property": "electric field gradients and quadrupole couplings", "method": {"name": "r²SCAN", "program": "dft", "known_error": "These runs use's own PAW data, which differ from the ground state's."}, "notes": ["The gradients are for atoms at rest. Vzz is the tensor's principal value of largest size. A coupling is the size of eQVzz/h, for the isotope's tabulated quadrupole moment Q (Stone, IAEA, INDC(NDS)-0833, 2021).", "Spin–orbit coupling is left out, which can move the gradients at and beside Hf and Ir. In our tests it moved some heavy elements' by next to nothing, and Bi's in Bi₂Se₃ by over half."], "caution": "Some of these results are doubtful; see the notes after them.", "values": {"sites": {"Hf": {"Vzz_1e21_V_per_m2": -16.6, "asymmetry": 0.75, "isotope": "177Hf", "quadrupole_coupling_size_MHz": 1354, "highest_NQR_line_MHz": 273}, "Ir": {"Vzz_1e21_V_per_m2": 17.6, "asymmetry": 0.0, "Vzz_axis": "along c (towards a neighbouring Ir)", "isotope": "191Ir", "quadrupole_coupling_size_MHz": 347, "highest_NQR_line_MHz": 173}, "Cu": {"Vzz_1e21_V_per_m2": -2.61, "asymmetry": 0.0, "isotope": "63Cu", "quadrupole_coupling_size_MHz": 13.9, "highest_NQR_line_MHz": 6.95}}}, "structure": {"cell": {"a": 4.687, "c": 3.11}, "sites": [["Hf", "2e", 0, 0.5, 0.5], ["Ir", "1a", 0, 0, 0], ["Cu", "1c", 0.5, 0.5, 0]], "relaxed_in": "r²SCAN", "starting_structure": "a calculated one from the Alexandria database"}, "ground_state": {"method": "r²SCAN", "program": "dft", "energy_above_hull_meV_per_atom": 62, "magnetic_order": "none"}, "notes_on_the_results": {"notes": ["By Löwdin's projections in the DFT code, Ir's d orbitals hold 7.92 electrons, and dxy + dx²−y² − (dxz + dyz)/2 − dz² is +0.08, with z along the axis of Vzz. These counts move charge from anions to cations, so they compare only between sites with like neighbours, and to about 0.03 electron. A positive imbalance makes Vzz more positive, but uneven p orbitals, which aren't counted, often outweigh it.", "The gradient at Ir is less sure than the known error says.", "At Hf and Cu, a coarser mesh of k-points may change the gradient by up to a quarter, or by 0.04 × 10²¹ V/m² where it is small.", "The remaining notes are on the crystal's structure and ground state.", "The crystal lies 62 meV per atom above another structure of this formula, one built by analogy with a form of Hf₂IrGa, in space group P2_1/m."]}, "run_times": {"this_property": ["r²SCAN single point with electric field gradients (4 atoms, 14,450 k-points): 96 s on 4 vCPUs (Intel Xeon).", "r²SCAN single point with electric field gradients on a coarser k-mesh as a check (4 atoms, 5,746 k-points): 96 s on 4 vCPUs (Intel Xeon).", "r²SCAN single point (4 atoms, 2,940 k-points): 36 s on 4 vCPUs (Intel Xeon).", "Together these used 15 vCPU-minutes."]}}